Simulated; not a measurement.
{"formula": "CaLuO(BO3)", "space_group": "Pnma", "property": "band gap", "method": {"name": "HSE06, without phonons or spin–orbit coupling, but for the values that name the coupling", "program": "dft"}, "notes": ["The change that spin–orbit coupling makes to the gap is from HSE06 made self-consistent with it."], "structure": {"cell": {"a": 10.396, "b": 3.51, "c": 9.467}, "sites": [["Ca", "4c", 0.0851, 0.25, 0.1636], ["Lu", "4c", 0.1093, 0.25, 0.5872], ["B", "4c", 0.2016, 0.25, 0.8676], ["O", "4c", 0.0082, 0.25, 0.3839], ["O", "4c", 0.0684, 0.25, 0.8573], ["O", "4c", 0.2587, 0.25, 0.9987], ["O", "4c", 0.2728, 0.25, 0.7442]], "relaxed_in": "r²SCAN", "starting_structure": "a guess, made by putting other elements into another crystal's structure, and relaxing or resizing it with learned potentials"}, "values": {"band_gap_eV": 6.09, "gap_type": "direct", "valence_top_at": "Γ", "conduction_bottom_at": "Γ", "least_direct_gap_eV": 6.09, "band_gap_with_spin_orbit_eV": 6.07, "least_direct_gap_with_spin_orbit_eV": 6.07}, "ground_state": {"method": "r²SCAN", "program": "dft", "energy_above_hull_meV_per_atom": 0, "band_gap_eV": 4.85, "magnetic_order": "none"}, "notes_on_the_results": {"on_the_method": {"known_error": "In our tests on 19 crystals other than halides to which it gave over 6 eV, HSE06 missed the measured gap, mostly an edge of absorption, by 0.65 eV on average, and was usually too narrow."}}, "run_times": {"this_property": ["HSE06 single point with band energies, 2 runs (28 atoms, bands at 5 k-points): 39 s (12 k-points) and 57 s (24 k-points) on 16 vCPUs (Intel Xeon).", "r²SCAN+SOC single point with band energies (28 atoms, 20 k-points, with a search for the band edges over many further k-points): 31 s on 16 vCPUs (Intel Xeon).", "HSE06+SOC single point (28 atoms, 12 k-points): 5.7 min on 16 vCPUs (Intel Xeon).", "Together these used 2.1 vCPU-hours."]}}